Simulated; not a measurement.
{"formula": "BaMgBiH", "space_group": "P3m1", "property": "effective masses", "method": {"name": "r²SCAN+rVV10 without spin–orbit coupling or phonons, as the bare bands' conductivity masses, averaged over each edge's carriers at 300 K", "program": "The DFT code and BoltzTraP2 26.3.1", "known_error": "Without spin–orbit coupling, masses in compounds of Tl, Pb, Bi, Po or At can be far off, and in our tests on two lead chalcogenides were about four times the measured ones or more."}, "notes": ["A carrier's mass is the harmonic mean over directions.", "The distance to the next band is the least at one k-point, among the states within 0.1 eV of the edge.", "Spin–orbit coupling on its heavy atoms can change the masses markedly.", "The remaining notes are on the crystal's structure and ground state.", "Without spin–orbit coupling, the gap in r²SCAN+rVV10 of a compound of Pb, Bi or Po can be far wider than the real one, as it is in PbTe and Bi₂Te₃.", "With spin–orbit coupling a gap in r²SCAN+rVV10 is usually too narrow, so it needn't be nearer the real one than the gap without."], "values": {"electron_mass_mₑ": 0.26, "electron_masses_by_direction_mₑ": {"in the ab plane": 0.19, "along c": 1.0}, "electron_density_of_states_mass_mₑ": 0.34, "effective_density_of_conduction_states_at_300_K_per_cm3": 5e+18, "conduction_bottom_at": "Γ", "distance_to_the_next_conduction_band_eV": 1.45, "hole_mass_mₑ": 0.71, "hole_masses_by_direction_mₑ": {"in the ab plane": 0.53, "along c": 2.3}, "hole_density_of_states_mass_mₑ": 0.81, "effective_density_of_valence_states_at_300_K_per_cm3": 1.8e+19, "valence_top_at": "A", "distance_to_the_next_valence_band_eV": 0.05}, "structure": {"cell": {"a": 4.815, "c": 5.253}, "sites": [["Ba", "1a", 0, 0, 0], ["Mg", "1b", "1/3", "2/3", 0.4356], ["Bi", "1c", "2/3", "1/3", 0.5464], ["H", "1b", "1/3", "2/3", 0.0745]], "relaxed_in": "r²SCAN+rVV10", "starting_structure": "a calculated one from the Alexandria database"}, "ground_state": {"method": "r²SCAN+rVV10", "program": "dft", "energy_above_hull_meV_per_atom": 0, "magnetic_order": "none"}, "run_times": {"this_property": ["r²SCAN+rVV10 single point with band energies, 6 runs (4 atoms, 5×5×5 k-mesh): from 5 s (bands at 62 k-points) to 13 s (bands at 320 k-points) on 4 vCPUs (AMD EPYC), summing to 53 s.", "BoltzTraP2, band interpolation and Boltzmann transport (4 atoms, 4 bands, 793 irreducible k-points): 43 s on 4 vCPUs (Intel Xeon).", "Together these used 6.4 vCPU-minutes."]}}